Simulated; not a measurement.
{"formula": "Ca5P3H", "space_group": "P6_3/mcm", "property": "electronic permittivity and Born charges", "method": {"name": "HSE06 perturbation theory, with the ions held, on the structure from r²SCAN", "program": "dft", "known_error": "In our tests of HSE06 on 19 crystals without moments, the electronic permittivity was typically 2% from the measured one, and at worst 35% too low."}, "notes": ["The indices and the reflectance, at normal incidence, hold well below the gap and above the vibrations, and the polarisability is by Clausius and Mossotti's relation. A single permittivity is a mean over directions, and the single index and the reflectance follow from the mean electronic permittivity. The principal indices are listed lowest first, and the birefringence is their spread.", "Tensors have x along a and y in the plane of a and b, and a Born tensor is that of the atom at its site's listed position, with a row for each direction of the field. An element's sites are numbered in the structure's order.", "The structure's stability wasn't tested in HSE06."], "caution": "Some of these results are doubtful; see the notes after them.", "structure": {"cell": {"a": 8.245, "c": 6.555}, "sites": [["Ca", "4d", "1/3", "2/3", 0], ["Ca", "6g", 0.2492, 0, 0.25], ["P", "6g", 0.6094, 0, 0.25], ["H", "2b", 0, 0, 0]], "relaxed_in": "r²SCAN", "starting_structure": "a calculated one from the Materials Project"}, "values": {"electronic_permittivity": 7.48, "refractive_index": 2.73, "principal_refractive_indices": [2.693, 2.693, 2.815], "birefringence": 0.121, "reflectance_below_the_gap": 0.216, "electronic_polarisability_Å3_per_formula_unit": 31.5, "electronic_permittivity_tensor": [[7.25, 0, 0], [0, 7.25, 0], [0, 0, 7.92]], "born_charges_e": [{"site": "Ca1", "mean": 2.18, "tensor": [[2.27, 0, 0], [0, 2.27, 0], [0, 0, 1.99]]}, {"site": "Ca2", "mean": 2.13, "tensor": [[1.95, 0, 0], [0, 2.47, 0], [0, 0, 1.98]]}, {"site": "P", "mean": -3.16, "tensor": [[-3.0, 0, 0], [0, -3.62, 0], [0, 0, -2.87]]}, {"site": "H", "mean": -1.25, "tensor": [[-1.23, 0, 0], [0, -1.23, 0], [0, 0, -1.31]]}]}, "ground_state": {"method": "r²SCAN", "program": "dft", "energy_above_hull_meV_per_atom": 0, "magnetic_order": "none"}, "notes_on_the_results": {"notes": ["The DFT code puts the error of ε∞ from its k-points at 0.17, or 2.3% of its mean, which is within the 5% that we allow.", "Where the gap without exact exchange is narrow or closed, as it is here, HSE06's electronic permittivity can be far off.", "The remaining notes are on the crystal's structure and ground state.", "At its size, the gap in r²SCAN is typically 20 to 40% too narrow, by our tests, and can be under half the real one."]}, "run_times": {"this_property": ["HSE06 single point (18 atoms, 36 k-points): 23 s on 16 vCPUs (AMD EPYC).", "HSE06 DFPT permittivity and Born charges with their ground state (18 atoms, 36 k-points, 8×8×8 k-mesh for the field's response in a reduced basis, 2×2×2 k-mesh for the exact exchange in that response): 20 min on 32 vCPUs (AMD EPYC).", "Together these used 11 vCPU-hours."]}}